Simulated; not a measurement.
{"formula": "LaAlSi2", "space_group": "P-3m1", "property": "orbital make-up of the electronic states", "method": {"name": "r²SCAN, with Löwdin's projections of the states", "program": "our DFT code", "known_error": "In our tests on 61 crystals, our DFT code and VASP agreed within 0.05 eV on a centre and 1 point on a share nine times in ten, but another choice of orbitals often changes a share by 10 to 60% of itself, and typically moves a centre by 0.1 eV, or by 0.3 for an early metal's d and 0.7 for a metal's p."}, "notes": ["Our DFT code projects the states on free atoms' orbitals, made orthogonal by Löwdin's method, and our own script averages over energy, so counts and shares are approximate.", "A shell's centre is the mean energy of the middle 80% of its filled states, over all its element's atoms, and its marks are the means around their 10% and 90% points. Its count includes its share of the bonds, so a formally empty shell has one too.", "Energies are from the Fermi level, and states are counted down to −12 eV, or −17 for La 5d, Al 3p and Si 3p. A shell may have gaps between its marks, so its centre is a mean and needn't be a level. Weight in a distant band can pull a mark far out, and the centre too.", "Densities of states are of both spins, and are converged to about 5%, except beside narrow peaks and in dips. Those at the Fermi level are averaged over about 0.1 eV, so beside a steep edge they take in its tail.", "The rest of the states lies in shells that aren't named, such as most elements' outer s, or in no orbital, as between the atoms. Most metals' empty p shells aren't projected on, so their neighbours' counts and shares take in part of that weight.", "The d shell of La is wide enough to take in part of the neighbours' states, so its weight in the filled states and at the Fermi level can be too high.", "The f shell of La is empty in the free atom, so its count is mixed in from other states, and its weight in the filled states and at the Fermi level depends much on the projection."], "values": {"filled_shells": {"La 5d": {"electrons_per_atom": 2.3, "centre_eV": -2.64, "lower_mark_eV": -7.8, "upper_mark_eV": -0.6}, "La 4f": {"electrons_per_atom": 0.2, "centre_eV": -1.73, "lower_mark_eV": -5.5, "upper_mark_eV": -0.2}, "Al 3p": {"electrons_per_atom": 1.9, "centre_eV": -4.77, "lower_mark_eV": -9.4, "upper_mark_eV": -1.9}, "Si 3p": {"electrons_per_atom": 2.9, "centre_eV": -3.42, "lower_mark_eV": -6.9, "upper_mark_eV": -1.3}}, "states_at_the_fermi_level_per_eV_per_atom": 0.29, "mean_states_per_eV_per_atom_in_ranges_from_the_fermi_level": {"−1.5 to 0 eV": 0.32, "−0.3 to 0 eV": 0.23, "0 to 0.3 eV": 0.38, "0 to 1.5 eV": 0.56}, "shares_at_the_fermi_level_percent": {"La 5d": 31, "Si 3p": 25, "Al 3p": 10, "La 4f": 10, "the rest": 24}, "states_at_the_fermi_level_per_eV_per_atom_of_its_element": {"La 5d": 0.36, "La 4f": 0.11, "Al 3p": 0.12, "Si 3p": 0.14}}, "structure": {"cell": {"a": 4.173, "c": 11.534}, "sites": [["La", "2c", 0, 0, 0.1833], ["Al", "2d", "1/3", "2/3", 0.4196], ["Si", "2d", "1/3", "2/3", 0.0053], ["Si", "2d", "1/3", "2/3", 0.6409]], "relaxed_in": "r²SCAN", "starting_structure": "a measured one from the Crystallography Open Database"}, "ground_state": {"method": "r²SCAN", "program": "our DFT code", "energy_above_hull_meV_per_atom": 0, "magnetic_order": "none"}, "notes_on_the_results": {"notes": ["Within 1.5 eV of the Fermi level the density of states, per eV and atom and averaged over about 0.1 eV, is highest (0.84) at the upper end of that range. Within 1.5 eV of the Fermi level it is lowest (0.21) at −0.55 eV."]}, "run_times": {"this_property": ["Our DFT code, r²SCAN single point with density of states (8 atoms, 300 k-points, 1,944-point k-mesh for the density of states): 6 s on 16 vCPUs (AMD EPYC)."]}}